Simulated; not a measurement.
{"formula": "TlCuHfS3", "space_group": "Cmcm", "property": "electronic permittivity and Born charges", "method": {"name": "HSE06 perturbation theory, with the ions held, on the structure from r²SCAN", "program": "dft", "known_error": "In our tests of HSE06 on 19 crystals without moments, the electronic permittivity was typically 2% from the measured one, and at worst 35% too low."}, "notes": ["Those differ slightly, which adds to the error of any difference between the runs, and can by itself fail a check.", "The indices and the reflectance, at normal incidence, hold well below the gap and above the vibrations, and the polarisability is by Clausius and Mossotti's relation. A single permittivity is a mean over directions, and the single index and the reflectance follow from the mean electronic permittivity. The principal indices are listed lowest first, and the birefringence is their spread.", "Tensors have x along a and y in the plane of a and b, and a Born tensor is that of the atom at its site's listed position, with a row for each direction of the field. An element's sites are numbered in the structure's order.", "The structure's stability wasn't tested in HSE06.", "The values leave out spin–orbit coupling.", "The remaining notes are on the crystal's structure and ground state.", "r²SCAN puts Cu's and Ag's filled d levels too high, so such a compound's gap is typically 0.6 to 1.1 eV too narrow, and can close."], "caution": "Some of these results are doubtful; see the notes after them.", "values": {"electronic_permittivity": 7.86, "refractive_index": 2.8, "principal_refractive_indices": [2.629, 2.856, 2.92], "birefringence": 0.291, "reflectance_below_the_gap": 0.225, "electronic_polarisability_Å3_per_formula_unit": 21.4, "electronic_permittivity_tensor": [[8.16, 0, 0], [0, 6.91, 0], [0, 0, 8.53]], "born_charges_e": [{"site": "Tl", "mean": 2.27, "tensor": [[1.78, 0, 0], [0, 3.15, 0], [0, 0, 1.89]]}, {"site": "Cu", "mean": 0.12, "tensor": [[0.17, 0, 0], [0, 0.3, 0], [0, 0, -0.11]]}, {"site": "Hf", "mean": 5.67, "tensor": [[6.88, 0, 0], [0, 3.05, -0.28], [0, 0.03, 7.08]]}, {"site": "S1", "mean": -2.68, "tensor": [[-1.6, 0, 0], [0, -1.81, 0], [0, 0, -4.62]]}, {"site": "S2", "mean": -2.69, "tensor": [[-3.62, 0, 0], [0, -2.34, 0.2], [0, 0.56, -2.12]]}]}, "structure": {"cell": {"a": 3.704, "b": 14.248, "c": 9.76}, "sites": [["Tl", "4c", 0, 0.2578, 0.25], ["Cu", "4c", 0, 0.5398, 0.25], ["Hf", "4a", 0, 0, 0], ["S", "4c", 0, 0.9409, 0.25], ["S", "8f", 0, 0.3795, 0.5486]], "relaxed_in": "r²SCAN", "starting_structure": "a calculated one from the Materials Project"}, "ground_state": {"method": "r²SCAN", "program": "dft", "energy_above_hull_meV_per_atom": 0, "magnetic_order": "none"}, "notes_on_the_results": {"notes": ["The field's first k-mesh was too coarse, so HSE06's response is from a finer one.", "Where the gap without exact exchange is narrow or closed, as it is here, HSE06's electronic permittivity can be far off."]}, "run_times": {"this_property": ["HSE06 single point (12 atoms, 48 k-points): 23 s on 16 vCPUs (Intel Xeon).", "HSE06 DFPT permittivity and Born charges with their ground state (12 atoms, 48 k-points): 27 min on 32 vCPUs (Intel Xeon).", "r²SCAN DFPT permittivity and Born charges with their ground state (12 atoms, 48 k-points): 2.3 min on 16 vCPUs (Intel Xeon).", "r²SCAN DFPT permittivity and Born charges with their ground state (12 atoms, 120 k-points, further k-points of its own for the field's response): 64 s on 16 vCPUs (AMD EPYC).", "HSE06 DFPT permittivity and Born charges with their ground state (12 atoms, 144 k-points, further k-points of its own for the field's response): 6.0 min on 32 vCPUs (Intel Xeon).", "Together these used 19 vCPU-hours."]}}